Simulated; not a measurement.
{"material": "amorphous As₃₁Ge₂₇S₂₇Se₁₅", "family": "infrared chalcogenide glasses", "design": {"base": "Ge", "second": "S", "second_percent": 27, "third": "As", "third_percent": 31, "fourth": "Se", "fourth_percent": 15}, "nominal_atomic_percent": {"As": 31.0, "Ge": 27.0, "S": 27.0, "Se": 15.0}, "method": "One cell of this glass, which learned potentials quenched from the melt and DFT then relaxed. One cell's values scatter about the glass's. The melts were cooled under a load, which was chosen to bring six trial glasses near their measured densities. So fast a quench leaves more disorder than a real glass has, and the composition may really crystallise or unmix. VASP then calculated the cells in r²SCAN+rVV10 at one k-point, without spin. A cell counts as relaxed if no force is over 0.15 eV/Å. A learned potential proposes how the ions follow a strain or a field, and directions in which it slides are pinned. That can leave one cell's modulus a fifth too high. The moduli are Voigt's averages, an upper bound. Neighbours are counted within 0.4 Å of the sum of their covalent radii but not across four-membered rings, and their means are over the atoms. The mean bond length averages each kind of bond's median. The formation energy is from the elements' crystals and molecules, whose runs had their own cutoff and k-meshes, with no correction. The electrons' responses are plain r²SCAN's. The spectrum is of independent electrons on a finer mesh, with the empty bands raised by HSE06's shift. Tauc's line is fitted where α is 100,000 to 400,000 per cm. The index is at 1550 nm, from that spectrum alone. The index leaves out the defects' absorption, below the Tauc gap or under 0.25 eV in r²SCAN. A nearly gapless cell's index can be a fifth from the others'.", "check_against_measurements": {"summary": "Against measurements on chalcogenide films and glasses, this method's mean error, and its root-mean-square error in a change, were: density 3% low and 4% (32 cases, and 1 with no value); Young's modulus 14% low and 20% (32 cases); index 7% high and 11% (18 cases); dielectric constant κ 4% high and 24% (8 cases, and 2 with no value); Tauc gap 22% low and 29% (27 cases). Over amorphous materials of all sorts, they were 1% high and 2% for 50 bond lengths, and 1% high and 13% for 53 coordination numbers. Between like materials the Tauc gap did no better than predicting no change. There were too few cases to judge dielectric constant κ. No formation energy or thermal conductivity was compared.", "properties": {"density": {"bar": "met", "least_change_taken_as_resolved": "10%"}, "Young's modulus": {"bar": "missed, with an error in a change of 20%, against a bar of 13% and 44% for predicting no change", "least_change_taken_as_resolved": "22%"}, "refractive index": {"bar": "missed, with an error in a change of 11%, against a bar of 3.5% and 22% for predicting no change", "least_change_taken_as_resolved": "13%"}, "mean bond length": {"bar": "missed, with an error in a change of 2.7% among films, against a bar of 2% and 22% for predicting no change", "least_change_taken_as_resolved": "4%"}, "mean coordination number": {"bar": "missed, with an error in a change of 13% (15% among films), against a bar of 10% and 69% for predicting no change", "least_change_taken_as_resolved": "17%"}}, "failed": {"Tauc gap, between like materials": "an error in a change of 29%, against a bar of 9% and 24% for predicting no change"}}, "atoms_in_the_cell": {"As": 30, "Ge": 26, "S": 26, "Se": 15}, "density_g_per_cm3": 3.998, "youngs_modulus_gpa": 21.307, "mean_coordination": 2.845, "mean_bond_length_angstrom": 2.384, "formation_energy_ev_per_atom": -0.085, "static_dielectric_constant": 17.572, "refractive_index": 3.002, "tauc_gap_ev": 1.156, "bulk_modulus_gpa": 16.674, "shear_modulus_gpa": 8.278, "electronic_dielectric_constant": 10.365, "hse06_gap_between_levels_at_gamma_ev": 0.754, "failures": [], "structure_from_the_learned_potential": {"cubic_cell_side_angstrom": 13.696, "positions_angstrom": {"As": [[13.282, 1.415, 8.033], [10.054, 2.531, 0.317], [9.907, 5.393, 2.495], [0.469, 10.256, 1.767], [2.488, 13.596, 7.333], [5.126, 8.291, 7.19], [3.554, 0.987, 12.766], [4.91, 8.094, 9.716], [1.495, 2.181, 1.882], [6.469, 6.903, 4.247], [7.887, 1.772, 10.869], [3.806, 1.301, 1.523], [8.208, 8.24, 3.068], [7.825, 6.058, 6.829], [11.42, 3.431, 2.166], [5.041, 5.641, 9.555], [9.061, 4.691, 13.27], [4.362, 12.168, 8.073], [12.981, 11.548, 9.816], [7.248, 8.896, 9.811], [7.594, 8.521, 7.384], [1.276, 2.01, 13.061], [0.221, 13.463, 13.001], [2.78, 12.754, 1.996], [7.122, 3.724, 12.105], [10.523, 4.659, 11.289], [11.796, 2.748, 12.251], [10.826, 1.913, 8.294], [5.381, 5.795, 7.108], [2.487, 12.465, 13.209]], "Ge": [[5.372, 13.616, 9.86], [13.023, 4.197, 6.142], [6.736, 10.14, 0.016], [11.182, 6.576, 4.182], [6.571, 2.963, 6.355], [12.321, 12.849, 7.771], [0.352, 8.266, 0.261], [5.922, 4.903, 2.938], [0.302, 10.139, 6.526], [3.482, 7.189, 1.153], [10.345, 10.854, 1.92], [4.774, 8.002, 12.739], [0.751, 7.357, 10.484], [1.564, 8.886, 3.524], [3.258, 2.104, 8.251], [13.517, 7.349, 4.5], [7.328, 5.279, 10.221], [8.856, 3.844, 4.271], [5.438, 12.895, 6.003], [7.375, 10.643, 3.507], [6.103, 1.465, 3.124], [12.085, 6.428, 11.812], [10.391, 1.486, 10.696], [8.494, 12.426, 11.41], [1.588, 4.598, 8.658], [9.105, 0.153, 2.33]], "S": [[2.081, 10.274, 5.228], [10.213, 13.565, 7.565], [1.294, 6.489, 1.205], [10.927, 12.998, 1.272], [6.542, 11.646, 1.659], [5.482, 2.064, 8.499], [2.673, 3.786, 6.892], [13.089, 4.617, 8.349], [12.313, 7.838, 10.063], [4.91, 10.347, 12.51], [7.422, 3.287, 2.225], [7.555, 0.357, 12.615], [0.838, 0.106, 2.574], [11.898, 7.642, 13.691], [0.434, 5.475, 11.643], [10.644, 13.021, 11.213], [2.088, 6.803, 8.789], [13.236, 1.993, 5.837], [12.531, 11.687, 5.906], [5.772, 10.87, 5.061], [13.075, 8.118, 6.565], [8.583, 4.651, 8.493], [12.324, 9.956, 2.963], [10.964, 5.045, 5.886], [2.346, 3.071, 10.107], [6.637, 8.022, 0.584]], "Se": [[0.489, 13.512, 10.58], [8.817, 10.411, 12.574], [1.589, 8.99, 11.99], [7.388, 12.322, 9.315], [1.165, 10.468, 8.713], [3.463, 0.283, 5.153], [3.787, 8.022, 3.389], [9.84, 8.415, 4.88], [0.891, 5.221, 4.707], [9.327, 11.888, 4.092], [7.305, 0.67, 5.617], [4.47, 4.962, 1.07], [10.44, 1.895, 3.818], [8.379, 7.216, 11.09], [4.806, 3.283, 4.404]]}}, "structure_relaxed_by_dft": {"cubic_cell_side_angstrom": 13.673, "positions_angstrom": {"As": [[13.207, 1.478, 8.024], [10.053, 2.579, 0.271], [9.845, 5.348, 2.483], [0.626, 10.236, 1.715], [2.465, 13.51, 7.358], [4.945, 8.276, 7.209], [3.609, 1.077, 12.799], [4.829, 8.057, 9.803], [1.369, 2.149, 1.955], [6.343, 6.987, 4.118], [7.907, 1.742, 10.824], [3.748, 1.418, 1.587], [8.196, 8.325, 2.972], [7.494, 6.105, 6.794], [11.421, 3.445, 2.158], [4.957, 5.612, 9.659], [9.062, 4.74, 13.206], [4.358, 12.055, 8.029], [13.022, 11.547, 9.842], [7.17, 8.862, 9.819], [7.455, 8.548, 7.355], [1.312, 2.104, 13.089], [0.269, 13.514, 12.967], [2.861, 12.762, 2.009], [7.153, 3.696, 12.067], [10.537, 4.682, 11.226], [11.811, 2.784, 12.204], [10.736, 1.881, 8.216], [5.097, 5.76, 7.184], [2.534, 12.504, 13.177]], "Ge": [[5.336, 13.507, 9.864], [12.943, 4.204, 6.132], [6.785, 10.107, 13.641], [11.094, 6.572, 4.159], [6.556, 2.934, 6.414], [12.337, 12.84, 7.784], [0.45, 8.24, 0.229], [5.873, 4.816, 2.881], [0.347, 10.131, 6.536], [3.55, 7.141, 1.204], [10.432, 10.899, 1.938], [4.724, 8.018, 12.692], [0.802, 7.333, 10.424], [1.623, 8.853, 3.571], [3.21, 2.026, 8.301], [13.438, 7.363, 4.482], [7.29, 5.263, 10.159], [8.802, 3.74, 4.252], [5.46, 12.893, 6.02], [7.36, 10.681, 3.466], [5.922, 1.454, 3.141], [12.096, 6.451, 11.771], [10.397, 1.498, 10.653], [8.523, 12.396, 11.401], [1.511, 4.513, 8.648], [9.079, 0.193, 2.233]], "S": [[2.139, 10.265, 5.23], [10.196, 13.445, 7.584], [1.349, 6.462, 1.239], [10.989, 13.012, 1.261], [6.491, 11.615, 1.603], [5.441, 2.035, 8.542], [2.543, 3.63, 6.879], [12.981, 4.606, 8.357], [12.347, 7.88, 10.039], [4.997, 10.337, 12.381], [7.354, 3.195, 2.207], [7.553, 0.334, 12.601], [0.878, 0.025, 2.608], [11.95, 7.662, 0.003], [0.46, 5.475, 11.627], [10.677, 13.01, 11.186], [2.052, 6.726, 8.682], [13.149, 1.997, 5.8], [12.613, 11.721, 5.887], [5.775, 10.869, 5.026], [13.017, 8.15, 6.556], [8.47, 4.699, 8.318], [12.468, 9.875, 2.89], [10.89, 5.072, 5.89], [2.273, 3.024, 10.137], [6.66, 7.978, 0.498]], "Se": [[0.558, 13.547, 10.538], [8.903, 10.398, 12.595], [1.676, 8.964, 11.934], [7.398, 12.282, 9.316], [1.204, 10.423, 8.731], [3.473, 0.31, 5.2], [3.897, 7.605, 3.643], [9.76, 8.446, 4.849], [0.872, 5.244, 4.762], [9.316, 11.921, 4.046], [7.361, 0.66, 5.68], [4.578, 4.955, 0.909], [10.438, 1.867, 3.775], [8.386, 7.192, 11.001], [4.729, 3.312, 4.409]]}}, "run_times": ["melt and quench on a learned NEP in LAMMPS, and an anneal on PET-MAD-S 1.6, 6 runs (97 to 103 atoms): 891 to 1,343 s each on 4 vCPUs (AMD EPYC, Intel Xeon).", "r²SCAN+rVV10 relaxation in VASP, 6 runs (97 to 103 atoms): 368 to 1,246 s each on 16 vCPUs (AMD EPYC).", "r²SCAN response to a field in VASP, 4 runs (97 to 103 atoms): 2,167 to 4,250 s each on 16 vCPUs (AMD EPYC).", "r²SCAN+rVV10 force constants in VASP, 4 runs (97 to 103 atoms): 461 to 992 s each on 16 vCPUs (AMD EPYC, Intel Xeon).", "r²SCAN+rVV10 elastic constants in VASP, 6 runs (97 to 103 atoms): 693 to 1,404 s each on 16 vCPUs (AMD EPYC, Intel Xeon).", "HSE06 levels in VASP, 4 runs (97 to 103 atoms): 177 to 228 s each on 16 vCPUs (AMD EPYC).", "r²SCAN optical spectrum in VASP, 4 runs (97 to 103 atoms): 449 to 962 s each on 16 vCPUs (AMD EPYC)."]}